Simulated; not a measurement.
{"material": "amorphous Si₀.₆B₀.₄O₁.₈ on monolayer WS₂", "family": "amorphous insulators on monolayer channels", "design": {"channel": "WS2", "host": "Si", "guest": "B", "share": 0.4, "nitrogen": 0}, "what": "one periodic stack of amorphous Si₀.₆B₀.₄O₁.₈ and monolayer WS₂, with two interfaces", "formula": "W12B20H8O94S24Si30", "method": "A stack is periodic, with one perfect trigonal prismatic sheet of 12 formula units between the two faces of a film of the insulator. The film was melted and quenched alone by the learned potential PET-MAD, with every mass set to 25 u, and four hydrogens on each face, which extra anions balance (two H₂O in an oxide). Restraints kept it within 21 Å, the anions apart, and each hydrogen on an anion near its face. That potential, with D3's dispersion, laid the sheet on the film and set the stack's height. Then r²SCAN+rVV10 relaxed its atoms for up to about eight steps at Γ, and r²SCAN at one other k-point lined up the sheet and the film's middle by the potentials at their atoms. The insulator's edges are medians over 6 cells of the glass alone, which PET-MAD quenched and r²SCAN relaxed. They are from PBE0 with 1/ε∞ of exact exchange, in one snapshot of PET-MAD's zero-point and 300 K vibrations. The sheet is cut from the 2H crystal, as r²SCAN+rVV10 relaxes that. Its edges are the free sheet's in HSE06, each moved as spin–orbit coupling moves r²SCAN's. The code is our DFT code, but for the crystal, the spin–orbit shifts and the glass's ε∞, which are VASP's.", "check_against_measurements": {"summary": "This method failed its check, against 20 barriers for holes by photoemission on MoS₂ and WS₂ of one or more layers. A change of insulator was 1.31 eV off (root mean square), where 0.5 was allowed and predicting no change gives 1.28. The values were 1.0 eV off, and the worst, one each of TiO₂ and ZnO, 2.5 eV. Three changes of channel on silica were 0.95 eV off, against 0.57. Six conduction edges by internal photoemission were from 0.4 eV too low to 1.4 eV too high. These figures are from before hydrogen was tethered to the anions in the melt. The channel's gap, which the barrier for electrons subtracts, is unchecked, as are the density, the permittivity and the bonds.", "properties": {}}, "caveats": ["The barriers rest on the dipoles of the film's faces, which the potential and the assumed amount of hydrogen set, and the standard errors leave that out. The potential feels no long-range field, and nothing keeps a film unpolarised. So a stack's barriers are for the film's middle, between faces whose own can differ by 2 eV. An insulator that is grown on a sheet may meet it quite differently, and its screening of the sheet's gap isn't included.", "A stack has a gap if r²SCAN gives it over 0.3 eV at its one k-point. The others are averaged in, and the mean is unsound if they are the majority.", "By our own rule, a cell is partly crystallised if its cations' strongest Bragg peak is over half a perfect crystal's. Glassy ones have 0.15 to 0.4 of it, and some lie between.", "The hybrid's gaps of these glasses can miss those of real films by about 2 eV either way. Silica's is 9.9 eV against a measured 8.9 (Afanas'ev and Stesmans, 2000).", "The quick quench leaves defects in some films, such as molecules of water, or silicon with under four anions."], "against_photoemission": "This very pair wasn't compared. In the check's SiO₂ on monolayer WS₂, the barrier for holes is 0.97 eV above one group's measured value. In the check's SiO₂ on multilayer WS₂, the insulator's conduction edge over the channel's valence edge is 0.59 eV above one group's measured value, and the barrier for holes is 0.85 eV above one group's measured value. This design may miss by another amount.", "this_stack": {"electron_barrier_ev": 2.461, "hole_barrier_ev": 5.843, "r2scan_gap_at_one_k_point_ev": 2.483}, "mean_of_all_stacks": {"electron_barrier_ev": 3.089, "hole_barrier_ev": 5.216, "percent_with_a_gap": 93.75}, "partly_crystallised": false, "strongest_bragg_peak_of_the_cations": 0.207, "closest_pair_across_without_hydrogen": {"atoms": "S–O", "angstrom": 3.07}, "hydrogens_on_no_anion": 0, "oxygens_with_two_or_more_hydrogens": 0, "silicons_with_under_four_anions": 0, "quench_ps": 14.4, "structure_from_learned_potential": {"lattice_angstrom": [[10.97, 0.0, 0.0], [-5.485, 9.5, 0.0], [0.0, 0.0, 27.79]], "sites_fractional": [["W", 0.1769, 0.6782, 0.0554], ["S", 0.843, 0.3436, 0.0002], ["S", 0.8446, 0.3456, 0.1129], ["W", 0.3435, 0.0115, 0.056], ["S", 0.0094, 0.6776, 0.9995], ["S", 0.0111, 0.6782, 0.1118], ["W", 0.1768, 0.1773, 0.0566], ["S", 0.8426, 0.8443, 0.0001], ["S", 0.8438, 0.8441, 0.1126], ["W", 0.343, 0.5099, 0.0562], ["S", 0.0099, 0.1773, 0.0002], ["S", 0.0105, 0.1785, 0.1128], ["W", 0.5102, 0.8444, 0.0563], ["S", 0.1769, 0.5104, 0.9996], ["S", 0.177, 0.5129, 0.1116], ["W", 0.5097, 0.344, 0.0566], ["S", 0.1767, 0.0112, 0.9998], ["S", 0.1764, 0.01, 0.1127], ["W", 0.6768, 0.6774, 0.0566], ["S", 0.3433, 0.3436, 0.0001], ["S", 0.343, 0.3446, 0.113], ["W", 0.844, 0.0109, 0.0569], ["S", 0.51, 0.6765, 0.0007], ["S", 0.509, 0.6775, 0.1124], ["W", 0.6769, 0.1783, 0.057], ["S", 0.3445, 0.8451, 0.9996], ["S", 0.3434, 0.8447, 0.1115], ["W", 0.8432, 0.5109, 0.0562], ["S", 0.5114, 0.1784, 0.0003], ["S", 0.5093, 0.1772, 0.113], ["W", 0.0099, 0.8444, 0.056], ["S", 0.6762, 0.5109, 0.0001], ["S", 0.6772, 0.5115, 0.1128], ["W", 0.0101, 0.3442, 0.0563], ["S", 0.6778, 0.0121, 0.0013], ["S", 0.6762, 0.0105, 0.1131], ["O", 0.9091, 0.1837, 0.8396], ["B", 0.28, 0.0011, 0.4467], ["O", 0.0077, 0.538, 0.3011], ["O", 0.9685, 0.7967, 0.7009], ["O", 0.2597, 0.4559, 0.3007], ["O", 0.8967, 0.7854, 0.3868], ["O", 0.2988, 0.0517, 0.8154], ["O", 0.6858, 0.7165, 0.888], ["O", 0.8765, 0.2914, 0.4114], ["O", 0.7864, 0.4515, 0.7922], ["O", 0.7171, 0.1984, 0.7537], ["O", 0.8262, 0.0755, 0.2539], ["O", 0.1881, 0.5684, 0.3675], ["O", 0.4951, 0.2849, 0.4962], ["B", 0.3599, 0.2423, 0.4833], ["Si", 0.2794, 0.7672, 0.6523], ["O", 0.116, 0.7278, 0.6478], ["O", 0.5767, 0.9258, 0.7414], ["Si", 0.2924, 0.4252, 0.2474], ["O", 0.5314, 0.8393, 0.9114], ["Si", 0.8244, 0.0902, 0.6237], ["O", 0.1254, 0.418, 0.6189], ["Si", 0.9827, 0.1689, 0.7904], ["B", 0.7888, 0.0822, 0.8601], ["Si", 0.8018, 0.7527, 0.3387], ["O", 0.3246, 0.7163, 0.7023], ["Si", 0.2826, 0.5393, 0.6025], ["O", 0.2818, 0.124, 0.4575], ["O", 0.5043, 0.4146, 0.3215], ["O", 0.4914, 0.7083, 0.8289], ["O", 0.2997, 0.3193, 0.4991], ["O", 0.5628, 0.8099, 0.6544], ["O", 0.0672, 0.524, 0.8038], ["O", 0.3471, 0.313, 0.2456], ["Si", 0.7508, 0.3544, 0.7406], ["B", 0.7218, 0.6315, 0.5192], ["Si", 0.2916, 0.0096, 0.6854], ["Si", 0.0625, 0.1358, 0.3603], ["B", 0.0174, 0.8584, 0.2279], ["O", 0.9864, 0.1786, 0.64], ["O", 0.1199, 0.0263, 0.369], ["O", 0.2035, 0.9095, 0.7316], ["O", 0.3031, 0.6946, 0.605], ["B", 0.5675, 0.6201, 0.2279], ["O", 0.6242, 0.529, 0.2377], ["O", 0.7829, 0.1554, 0.5791], ["Si", 0.9594, 0.5536, 0.7747], ["Si", 0.2614, 0.8255, 0.2418], ["B", 0.7237, 0.5422, 0.4387], ["O", 0.395, 0.5148, 0.3849], ["O", 0.6881, 0.6838, 0.6413], ["Si", 0.5645, 0.0726, 0.4478], ["Si", 0.7919, 0.3425, 0.4468], ["O", 0.0524, 0.1457, 0.3018], ["Si", 0.1755, 0.0743, 0.8417], ["O", 0.4032, 0.163, 0.7034], ["O", 0.739, 0.9456, 0.8471], ["O", 0.5391, 0.2308, 0.2618], ["O", 0.8267, 0.467, 0.2427], ["O", 0.0743, 0.3274, 0.77], ["O", 0.1072, 0.7658, 0.3567], ["Si", 0.1428, 0.6558, 0.3308], ["O", 0.5582, 0.6759, 0.7162], ["O", 0.9121, 0.4661, 0.7233], ["O", 0.8137, 0.3175, 0.5034], ["Si", 0.7993, 0.5961, 0.2503], ["O", 0.6203, 0.4838, 0.4049], ["Si", 0.4245, 0.1808, 0.8465], ["Si", 0.0434, 0.827, 0.6478], ["B", 0.1397, 0.4549, 0.7932], ["O", 0.7353, 0.7431, 0.5446], ["B", 0.6026, 0.7117, 0.6683], ["O", 0.17, 0.992, 0.6476], ["O", 0.4372, 0.3767, 0.5713], ["O", 0.2819, 0.6234, 0.8776], ["O", 0.5453, 0.3175, 0.8191], ["B", 0.6535, 0.1949, 0.8807], ["O", 0.7748, 0.1563, 0.328], ["O", 0.9967, 0.9728, 0.2262], ["O", 0.3955, 0.9857, 0.4408], ["O", 0.5993, 0.0649, 0.5047], ["O", 0.9377, 0.7946, 0.6042], ["Si", 0.9311, 0.0187, 0.2697], ["O", 0.2176, 0.296, 0.6652], ["O", 0.7129, 0.1133, 0.8924], ["O", 0.5077, 0.1269, 0.8814], ["O", 0.6548, 0.0261, 0.4124], ["O", 0.9097, 0.0764, 0.386], ["B", 0.8304, 0.1811, 0.2828], ["O", 0.3121, 0.4967, 0.5497], ["O", 0.4278, 0.5716, 0.2271], ["B", 0.4958, 0.3029, 0.6986], ["O", 0.9029, 0.7275, 0.2173], ["O", 0.2045, 0.7008, 0.2016], ["O", 0.8626, 0.0701, 0.7517], ["B", 0.3507, 0.6173, 0.838], ["O", 0.8064, 0.943, 0.6065], ["Si", 0.4947, 0.7838, 0.7093], ["O", 0.7229, 0.6371, 0.4704], ["O", 0.9047, 0.313, 0.2636], ["O", 0.4124, 0.9569, 0.2289], ["O", 0.8241, 0.5023, 0.4407], ["Si", 0.5368, 0.5221, 0.366], ["O", 0.0702, 0.9529, 0.8783], ["Si", 0.4917, 0.3381, 0.2705], ["Si", 0.7882, 0.7905, 0.5992], ["O", 0.0857, 0.1072, 0.803], ["B", 0.1085, 0.2994, 0.6416], ["Si", 0.8012, 0.1365, 0.3846], ["O", 0.6286, 0.2358, 0.432], ["O", 0.7115, 0.5312, 0.8604], ["Si", 0.564, 0.3581, 0.5476], ["B", 0.0632, 0.8121, 0.7359], ["O", 0.7347, 0.3286, 0.8671], ["O", 0.0161, 0.7193, 0.7743], ["Si", 0.0684, 0.8657, 0.3882], ["O", 0.3876, 0.5279, 0.6411], ["O", 0.6374, 0.6854, 0.3504], ["B", 0.9134, 0.4408, 0.2707], ["B", 0.6862, 0.4053, 0.8388], ["O", 0.8176, 0.6381, 0.3063], ["Si", 0.7025, 0.1959, 0.5401], ["O", 0.3727, 0.9386, 0.6575], ["O", 0.1484, 0.8866, 0.4388], ["B", 0.3532, 0.4044, 0.6638], ["O", 0.7388, 0.09, 0.6714], ["B", 0.3494, 0.3982, 0.5401], ["O", 0.143, 0.8758, 0.2418], ["Si", 0.6096, 0.8007, 0.869], ["O", 0.6139, 0.2552, 0.5708], ["O", 0.2778, 0.5145, 0.8041], ["O", 0.701, 0.512, 0.5428], ["Si", 0.2449, 0.4584, 0.3585], ["O", 0.1621, 0.3879, 0.212], ["O", 0.2652, 0.7528, 0.2928], ["O", 0.6355, 0.3572, 0.7078], ["B", 0.6275, 0.5726, 0.8812], ["O", 0.3031, 0.2083, 0.8733], ["O", 0.1542, 0.2976, 0.3777], ["Si", 0.7247, 0.0678, 0.7288], ["O", 0.4608, 0.3976, 0.6841], ["O", 0.4912, 0.4941, 0.8962], ["O", 0.6636, 0.757, 0.2209], ["O", 0.8506, 0.8886, 0.3061], ["H", 0.6231, 0.8173, 0.2182], ["H", 0.4518, 0.0536, 0.242], ["H", 0.069, 0.3479, 0.2262], ["H", 0.2305, 0.6292, 0.2039], ["H", 0.5655, 0.9396, 0.9136], ["H", 0.3433, 0.6994, 0.8989], ["H", 0.4335, 0.3958, 0.8878], ["H", 0.9749, 0.8871, 0.8689]]}, "structure_after_r2scan": {"lattice_angstrom": [[10.97, 0.0, 0.0], [-5.485, 9.5, 0.0], [0.0, 0.0, 27.79]], "sites_fractional": [["W", 0.2019, 0.6852, 0.0546], ["S", 0.8683, 0.3514, 0.9987], ["S", 0.8696, 0.3523, 0.1118], ["W", 0.3688, 0.0188, 0.0551], ["S", 0.0348, 0.6848, 0.9982], ["S", 0.0357, 0.6853, 0.1111], ["W", 0.2018, 0.1847, 0.0551], ["S", 0.8684, 0.8515, 0.9983], ["S", 0.8685, 0.8514, 0.1113], ["W", 0.3685, 0.5179, 0.0546], ["S", 0.0354, 0.1847, 0.9984], ["S", 0.0348, 0.1844, 0.1115], ["W", 0.5353, 0.8516, 0.0547], ["S", 0.2017, 0.5178, 0.9981], ["S", 0.2023, 0.5188, 0.1108], ["W", 0.5352, 0.3516, 0.0552], ["S", 0.2024, 0.0187, 0.9985], ["S", 0.2017, 0.018, 0.1116], ["W", 0.7019, 0.6848, 0.0549], ["S", 0.3685, 0.3509, 0.9985], ["S", 0.3683, 0.3519, 0.1116], ["W", 0.869, 0.0182, 0.055], ["S", 0.5353, 0.6847, 0.9984], ["S", 0.5346, 0.6845, 0.1111], ["W", 0.7024, 0.1855, 0.0556], ["S", 0.3685, 0.8524, 0.9985], ["S", 0.3689, 0.8518, 0.1109], ["W", 0.8687, 0.5184, 0.055], ["S", 0.5362, 0.1855, 0.9989], ["S", 0.5351, 0.185, 0.1119], ["W", 0.0353, 0.8516, 0.0547], ["S", 0.7016, 0.5179, 0.9985], ["S", 0.7021, 0.5185, 0.1116], ["W", 0.0353, 0.3513, 0.0549], ["S", 0.7029, 0.0193, 0.9992], ["S", 0.7019, 0.0176, 0.1117], ["O", 0.9106, 0.2077, 0.8355], ["B", 0.2575, 0.9798, 0.4526], ["O", 0.9982, 0.5298, 0.2988], ["O", 0.9764, 0.8259, 0.6985], ["O", 0.2442, 0.4411, 0.3006], ["O", 0.8819, 0.7687, 0.3873], ["O", 0.2998, 0.073, 0.8116], ["O", 0.6895, 0.7394, 0.8793], ["O", 0.8557, 0.282, 0.4069], ["O", 0.7929, 0.4766, 0.7869], ["O", 0.7272, 0.2273, 0.744], ["O", 0.8197, 0.0627, 0.2528], ["O", 0.1712, 0.5546, 0.3671], ["O", 0.4613, 0.2295, 0.5092], ["B", 0.3286, 0.2006, 0.4987], ["Si", 0.2747, 0.7638, 0.6557], ["O", 0.1124, 0.7294, 0.6509], ["O", 0.5818, 0.952, 0.7385], ["Si", 0.2751, 0.4026, 0.2479], ["O", 0.5337, 0.8562, 0.9078], ["Si", 0.8259, 0.0784, 0.6201], ["O", 0.1131, 0.3948, 0.6282], ["Si", 0.9854, 0.1921, 0.7868], ["B", 0.7899, 0.106, 0.8562], ["Si", 0.7885, 0.7385, 0.3387], ["O", 0.3254, 0.7298, 0.7078], ["Si", 0.2726, 0.5186, 0.6155], ["O", 0.2437, 0.0888, 0.4709], ["O", 0.4921, 0.403, 0.3247], ["O", 0.4912, 0.7369, 0.8234], ["O", 0.2805, 0.2847, 0.5178], ["O", 0.554, 0.8054, 0.657], ["O", 0.0704, 0.547, 0.7985], ["O", 0.3348, 0.2944, 0.2492], ["Si", 0.7578, 0.3842, 0.7345], ["B", 0.706, 0.6093, 0.5199], ["Si", 0.2994, 0.0204, 0.6762], ["Si", 0.0458, 0.1227, 0.3618], ["B", 0.0055, 0.8391, 0.2282], ["O", 0.9869, 0.1478, 0.638], ["O", 0.1032, 0.0138, 0.3729], ["O", 0.2146, 0.9392, 0.7258], ["O", 0.2893, 0.6719, 0.6128], ["B", 0.5494, 0.5994, 0.2294], ["O", 0.6068, 0.5085, 0.2396], ["O", 0.8045, 0.1511, 0.5732], ["Si", 0.9651, 0.5806, 0.77], ["Si", 0.2575, 0.8143, 0.2418], ["B", 0.7181, 0.5406, 0.4392], ["O", 0.3792, 0.5045, 0.3853], ["O", 0.6789, 0.6767, 0.648], ["Si", 0.5512, 0.0675, 0.45], ["Si", 0.7808, 0.3365, 0.445], ["O", 0.0404, 0.1313, 0.3032], ["Si", 0.1789, 0.0991, 0.8384], ["O", 0.4225, 0.177, 0.6857], ["O", 0.7396, 0.9704, 0.842], ["O", 0.5327, 0.2203, 0.2677], ["O", 0.8102, 0.4488, 0.2434], ["O", 0.0759, 0.3498, 0.7656], ["O", 0.0928, 0.7545, 0.3552], ["Si", 0.1313, 0.645, 0.3298], ["O", 0.5651, 0.6963, 0.7236], ["O", 0.9179, 0.4996, 0.7171], ["O", 0.8146, 0.313, 0.5005], ["Si", 0.784, 0.5787, 0.2507], ["O", 0.6041, 0.4798, 0.4096], ["Si", 0.4275, 0.2028, 0.842], ["Si", 0.043, 0.8312, 0.6454], ["B", 0.1428, 0.4774, 0.7888], ["O", 0.7057, 0.7051, 0.5506], ["B", 0.6001, 0.7155, 0.6746], ["O", 0.1746, 0.9923, 0.6377], ["O", 0.4439, 0.3555, 0.584], ["O", 0.2827, 0.6411, 0.8736], ["O", 0.5496, 0.3339, 0.8124], ["B", 0.6559, 0.2173, 0.8772], ["O", 0.7544, 0.1349, 0.3256], ["O", 0.9904, 0.9568, 0.2282], ["O", 0.3814, 0.9798, 0.4462], ["O", 0.6008, 0.0586, 0.505], ["O", 0.9248, 0.7805, 0.6048], ["Si", 0.9225, 0.0048, 0.2699], ["O", 0.1978, 0.2754, 0.6789], ["O", 0.7138, 0.1349, 0.889], ["O", 0.5102, 0.1526, 0.8784], ["O", 0.6344, 0.0213, 0.4113], ["O", 0.8915, 0.0658, 0.3865], ["B", 0.8182, 0.1653, 0.2815], ["O", 0.3172, 0.4755, 0.5658], ["O", 0.4097, 0.5489, 0.2264], ["B", 0.4922, 0.3126, 0.7018], ["O", 0.887, 0.7102, 0.2181], ["O", 0.2134, 0.6911, 0.2019], ["O", 0.8673, 0.0936, 0.7473], ["B", 0.3527, 0.6401, 0.8338], ["O", 0.7878, 0.9231, 0.6048], ["Si", 0.4969, 0.7989, 0.7129], ["O", 0.728, 0.6382, 0.4724], ["O", 0.8955, 0.3001, 0.2651], ["O", 0.4074, 0.9497, 0.2314], ["O", 0.8158, 0.4968, 0.438], ["Si", 0.5226, 0.5125, 0.368], ["O", 0.077, 0.9806, 0.876], ["Si", 0.4818, 0.326, 0.2736], ["Si", 0.7717, 0.7705, 0.6022], ["O", 0.0883, 0.1304, 0.7994], ["B", 0.097, 0.2736, 0.6488], ["Si", 0.7813, 0.124, 0.3825], ["O", 0.6127, 0.2325, 0.4366], ["O", 0.7095, 0.5478, 0.8559], ["Si", 0.5568, 0.3294, 0.5533], ["B", 0.0744, 0.842, 0.7326], ["O", 0.7384, 0.3493, 0.8617], ["O", 0.0298, 0.7482, 0.7703], ["Si", 0.0539, 0.8506, 0.3886], ["O", 0.3682, 0.5117, 0.6592], ["O", 0.6248, 0.6741, 0.351], ["B", 0.9015, 0.4271, 0.2705], ["B", 0.687, 0.4239, 0.8345], ["O", 0.8019, 0.6221, 0.3067], ["Si", 0.7129, 0.19, 0.5384], ["O", 0.372, 0.9347, 0.6527], ["O", 0.133, 0.8641, 0.4389], ["B", 0.3287, 0.3908, 0.6848], ["O", 0.7424, 0.096, 0.6653], ["B", 0.3465, 0.3715, 0.5561], ["O", 0.1296, 0.8505, 0.2403], ["Si", 0.6113, 0.8245, 0.8639], ["O", 0.6316, 0.2463, 0.5743], ["O", 0.2806, 0.5362, 0.7999], ["O", 0.6805, 0.4803, 0.536], ["Si", 0.2293, 0.4455, 0.3583], ["O", 0.1439, 0.3532, 0.2125], ["O", 0.2579, 0.7433, 0.2938], ["O", 0.6362, 0.3834, 0.7036], ["B", 0.6265, 0.595, 0.8739], ["O", 0.3088, 0.2359, 0.8678], ["O", 0.139, 0.2853, 0.3787], ["Si", 0.7305, 0.0901, 0.7233], ["O", 0.4263, 0.3851, 0.7132], ["O", 0.4887, 0.5218, 0.8874], ["O", 0.6464, 0.7368, 0.2254], ["O", 0.8406, 0.8763, 0.3071], ["H", 0.608, 0.7979, 0.2197], ["H", 0.4466, 0.0451, 0.2453], ["H", 0.0528, 0.3297, 0.2256], ["H", 0.2704, 0.6479, 0.1979], ["H", 0.5694, 0.9553, 0.914], ["H", 0.3419, 0.7152, 0.896], ["H", 0.4295, 0.4217, 0.8818], ["H", 0.9799, 0.914, 0.8692]]}, "definitions": "The barrier for holes is the channel's valence edge less the insulator's, and that for electrons is the insulator's conduction edge less the channel's. By our own rule, the glass's valence edge passes over one filled level for every 20 anions, which in oxides usually puts it 0.2 to 0.7 eV under the highest, and with nitrogen can put it further. Its conduction edge passes over up to as many empty levels that are spread over fewer than ten atoms.", "run_times": ["r²SCAN and HSE06 on the channel in our DFT code, 2 runs (3 to 12 atoms): 22 to 28 s each on 16 vCPUs (AMD EPYC, Intel Xeon).", "melt, quench and vibrations of the glass with PET-MAD, 6 runs (126 atoms): 2,717 to 3,313 s each on 4 vCPUs (AMD EPYC).", "r²SCAN relaxation of the glass in our DFT code, 6 runs (126 atoms): 132 to 753 s each on 16 vCPUs (AMD EPYC, Intel Xeon).", "levels of the glass in our DFT code, once with HSE06 and twice with dielectric-dependent PBE0, 6 runs (126 atoms): 256 to 640 s each on 16 vCPUs (AMD EPYC, Intel Xeon).", "melt and quench of the film with PET-MAD, 16 runs (152 atoms): 2,325 to 2,898 s each on 4 vCPUs (AMD EPYC).", "relaxation of the sheet on the film with PET-MAD and D3, 16 runs (188 atoms): 467 to 766 s each on 4 vCPUs (AMD EPYC).", "r²SCAN+rVV10 relaxation of the stack in our DFT code, 16 runs (188 atoms): 66 to 157 s each on 16 vCPUs (AMD EPYC, Intel Xeon)."]}